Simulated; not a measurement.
{"formula": "KSCN", "space_group": "Pbcm", "property": "band gap under pressure", "method": {"name": "r²SCAN, from cells of slightly less and more volume with the shape and atoms relaxed, at 0 K", "program": "dft", "known_error": "In our tests of r²SCAN on nine mostly stiff crystals without moments, the gap's dE/d ln V was on average 1.0 eV from the measured one and its dE/dP 7 meV per GPa, though a soft crystal's error per GPa can be many times that."}, "notes": ["The remaining notes are on the crystal's structure and ground state.", "The gap in r²SCAN is typically 20 to 30% too narrow, by our tests."], "values": {"gap_slope_with_pressure_meV_per_GPa": -64.2, "gap_slope_with_log_volume_eV": 1.16, "least_direct_gap_slope_with_log_volume_eV": 1.61, "hydrostatic_bulk_modulus_GPa": 18.0}, "structure": {"cell": {"a": 6.696, "b": 6.665, "c": 7.517}, "sites": [["K", "4c", 0.1967, 0.25, 0], ["C", "4d", 0.2313, 0.7102, 0.25], ["N", "4d", 0.1104, 0.5813, 0.25], ["S", "4d", 0.3975, 0.8887, 0.25]], "relaxed_in": "r²SCAN", "starting_structure": "a calculated one from the Materials Project"}, "ground_state": {"method": "r²SCAN", "program": "dft", "energy_above_hull_meV_per_atom": 34, "band_gap_eV": 4.51, "magnetic_order": "none"}, "notes_on_the_results": {"notes": ["With 2% less and more volume (steps of 0.02 in ln V), and the shape and atoms relaxed, the pressure changes by +0.38 and −0.34 GPa, which is a bulk modulus of 18.0 GPa. Each 1% of volume changes a by 0.29%, b by 0.19% and c by 0.53%.", "The r²SCAN gap changes by −23 meV when squeezed and by +23 meV when stretched, so dE/d ln V is 1.16 eV and dE/dP is −64.2 meV per GPa.", "The least direct gap changes by −32 meV when squeezed and by +32 meV when stretched, so its dE/d ln V is 1.61 eV and its dE/dP is −89.3 meV per GPa."]}, "run_times": {"this_property": ["r²SCAN relaxation in a fixed cell, 6 runs (16 atoms, 120 k-points): from 10 s (2 steps) to 14 s (4 steps) on 16 vCPUs (AMD EPYC), summing to 74 s.", "r²SCAN single point with band energies, 3 runs (16 atoms, 36 k-points): from 6 s to 8 s (both of those: bands at 48 k-points) on 16 vCPUs (AMD EPYC), summing to 21 s.", "Together these used 25 vCPU-minutes."]}}